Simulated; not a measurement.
{"formula": "Sr2.7Ba0.3V2O8", "space_group": "R-3m", "property": "random alloy", "of": {"alloy": "(Sr1-xBax)3V2O8", "x": 0.1}, "method": {"name": "r²SCAN on a special quasirandom cell of 130 atoms, at 0 K and without the entropy of mixing; the gap is HSE06's without spin–orbit coupling, self-consistent on one k-point, plus what a dense mesh adds in the end members, and with degenerate band edges averaged", "program": "The DFT code, and icet 4.0 for the arrangement"}, "notes": ["A point with no name holds a band edge of an end member, and in the alloy may lie on a valley's slope.", "In our tests two codes' mixing energies differed by up to 1.3 meV per atom, which here would be 0.06 eV in the interaction parameter.", "The cell holds only 3 Ba atoms, so it is a rough stand-in for a random alloy.", "The distances are means over each shared site's 6 or 10 nearest atoms in the structure that is given, and leave out any bond that the cell has formed since.", "Ba could take 2 kinds of site, and which it prefers wasn't sought.", "The formation energy is relative to bcc Ba, fcc Sr (ferromagnetic in r²SCAN, unlike the real metal; the moments lower that metal by about 8 meV per Sr atom), bcc V and O₂ molecules.", "Coordinates of k are in the reciprocal axes of the conventional cell."], "caution": "Some of these results are doubtful; see the notes after them.", "values": {"band_gap_eV": 5.33, "band_gap_with_spin_orbit_eV": 5.33, "gap_type": "indirect", "valence_top_at": "zone-boundary point k = (0, 0, 1.5)", "conduction_bottom_at": "zone-boundary point k = (0.5, 0, 0.5)", "least_direct_gap_eV": 5.57, "gaps_to_the_conduction_edge_at_other_points_eV": {"near k = (0.38, 0, 1.13)": 5.42, "Γ": 5.63}, "bowing_at_this_x_eV": null, "end_members_gaps_in_this_structure_eV": {"Sr3V2O8": 5.29, "Ba3V2O8": 5.38}, "mixing_energy_meV_per_atom": 2.2, "interaction_parameter_eV_per_shared_site": 0.107, "formation_energy_eV_per_atom": -3.125, "density_g_per_cm3": 4.54, "volume_Å3_per_atom": 14.28, "volume_above_vegards_law_percent": 0.3, "mean_lengths_of_the_given_structures_bonds_Å": {"Sr–O": 2.73, "Ba–O": 2.8}}, "structure": {"cell": {"a": 5.642, "c": 20.195}, "sites": [[{"Sr": 0.9, "Ba": 0.1}, "3a", 0, 0, 0], [{"Sr": 0.9, "Ba": 0.1}, "6c", 0, 0, 0.2022], ["V", "6c", 0, 0, 0.4063], ["O", "6c", 0, 0, 0.323], ["O", "18h", 0.1645, 0.8355, 0.5655]], "relaxed_in": "r²SCAN", "starting_structure": "one between the relaxed Sr3V2O8 and Ba3V2O8, both begun in the structure of Sr3V2O8, which is a measured one from the Crystallography Open Database"}, "ground_state": {"method": "r²SCAN", "program": "dft", "energy_above_hull_meV_per_atom": 2}, "notes_on_the_results": {"notes": ["The cell didn't keep the structure that is given, since the atoms of one kind of site moved 0.20 Å together, so its values are those of a distorted form.", "The bowing has no value, since the cell left the end members' symmetry. Taken as they stand, the gaps would give −0.26 eV.", "The structure is the supercell's average, in Sr3V2O8's symmetry, and the atoms lie up to 0.31 Å from its sites. A learned potential took the relaxation's first steps, and DFT finished it."], "on_the_method": {"known_error": "In our tests on 35 oxides of early transition metals to which it gave over 4 eV, HSE06's gap was always wider than the measured one, mostly an edge of absorption, by 1.0 eV on average."}}, "run_times": {"this_property": ["r²SCAN single point, 3 runs (13 atoms): from 5 s (245 k-points) to 9 s (80 k-points) on 4 vCPUs, summing to 23 s.", "r²SCAN relaxation (13 atoms, 4×4×4 k-mesh, 7 steps): 12 s on 4 vCPUs (AMD EPYC).", "r²SCAN single point with band energies, 4 runs (13 atoms): from 5 s (4×4×4 k-mesh, bands at 11 k-points) to 6 s (4×4×4 k-mesh, bands at 44 k-points) on 4 vCPUs, summing to 22 s.", "The learned potential PET-OMat, first guess at the structure, which DFT may not use (13 atoms): 11 s on 4 vCPUs (AMD EPYC).", "r²SCAN single point, 3 runs (13 atoms): from 8 s (196 k-points) to 13 s (80 k-points) on 4 vCPUs (AMD EPYC), summing to 30 s.", "r²SCAN relaxation (13 atoms, 50 k-points, 6 steps): 10 s on 4 vCPUs (AMD EPYC).", "r²SCAN relaxation (130 atoms, 2×2×2 k-mesh, 7 steps): 3.4 min on 16 vCPUs (AMD EPYC).", "r²SCAN single point with band energies, 4 runs (13 atoms): from 7 s (10 k-points, bands at 4 k-points) to 11 s (4×4×4 k-mesh, bands at 38 k-points) on 4 vCPUs (AMD EPYC), summing to 39 s.", "r²SCAN single point with band energies (130 atoms, 1 k-point, bands at 8 k-points): 50 s on 16 vCPUs (AMD EPYC).", "The learned potential PET-MAD, relaxations of the shaken end members, with the choice of their supercell (130 atoms): 3.1 min on 4 vCPUs (AMD EPYC).", "HSE06 single point with band energies, 2 runs (13 atoms, bands at 4 k-points): 14 s (36 k-points) and 27 s (10 k-points) on 16 vCPUs (AMD EPYC).", "HSE06 single point with band energies, 2 runs (13 atoms, bands at 4 k-points): 12 s (25 k-points) and 27 s (10 k-points) on 16 vCPUs (AMD EPYC).", "icet and the learned potential PET-MAD, search for a special quasirandom structure, and its relaxation to start DFT from (130 atoms): 5.3 min on 4 vCPUs (AMD EPYC).", "r²SCAN+SOC single point with band energies (13 atoms, 10 k-points, bands at 4 k-points): 10 s on 4 vCPUs (Intel Xeon).", "r²SCAN+SOC single point with band energies (13 atoms, 10 k-points, bands at 4 k-points): 15 s on 4 vCPUs (AMD EPYC).", "HSE06 single point with unfolded bands (130 atoms, 1 k-point, bands at 4 k-points): 95 min on 16 vCPUs (AMD EPYC).", "Together these used 27 vCPU-hours.", "Its runs, timed or not, include those on its pure end members."]}}